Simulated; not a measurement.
{"formula": "BaMg2In2", "space_group": "P4/mmm", "property": "relaxed structure and formation energy", "method": {"name": "r²SCAN", "program": "dft", "known_error": "On alloys and other crystals with few anions or none in our tests, it missed measured formation enthalpies by 0.05 eV per atom and volumes by 1.5% on average. Its competing phases and elements may have used any of our builds. Put on one zero, their energies agreed within 0.13 meV per atom in nine of ten, but about one magnetic run in fifty ended in another state."}, "notes": ["A learned potential took the relaxation's first steps, and DFT finished it. No distortion of lower symmetry was looked for, except any that an order of spins or orbitals brings, so the crystal may be unstable against one.", "The hull is built from a list of measured and predicted phases of these elements, in the same method. Most of those were relaxed by a learned potential and then loosely by DFT, which in a few left the potential's cell as it was.", "The states at the Fermi level are averaged over about 0.1 eV.", "The formation energy is relative to bcc Ba, hcp Mg and tetragonal In."], "values": {"formation_energy_eV_per_atom": -0.37, "energy_above_hull_meV_per_atom": 51, "cohesive_energy_eV_per_atom": 2.42, "band_gap_eV": 0.0, "states_at_fermi_level_per_eV_per_atom": 0.46, "unenhanced_sommerfeld_coefficient_mJ_per_K2_per_mol_of_atoms": 1.08, "density_g_per_cm3": 4.56, "volume_Å3_per_atom": 30.28, "magnetic_order": "none", "dimensions_of_bonding": 3, "is_polar": false, "nearest_neighbours_Å": {"Mg–In": 2.98, "Ba–In": 3.73}, "neighbours": {"Ba": "8 In at 3.73 Å and 8 Mg at 4.04 Å", "Mg": "4 In at 2.98 Å, 4 Mg at 3.42 Å and 4 Ba at 4.04 Å", "In": "4 Mg at 2.98 Å, 1 In at 2.99 Å and 4 Ba at 3.73 Å [1 more In at 3.49 Å]"}, "lowest_mixture_of_other_formulas": [{"formula": "BaMg3In2", "space_group": "C2/m", "share_of_atoms": 0.8, "formation_energy_eV_per_atom": -0.335, "structure_is_from": "Alexandria"}, {"formula": "BaIn2", "space_group": "Imma", "share_of_atoms": 0.2, "formation_energy_eV_per_atom": -0.655, "structure_is_from": "the Materials Project"}], "energy_above_that_mixture_meV_per_atom": 29}, "structure": {"cell": {"a": 4.836, "c": 6.474}, "sites": [["Ba", "1a", 0, 0, 0], ["Mg", "2e", 0, 0.5, 0.5], ["In", "2h", 0.5, 0.5, 0.2307]], "relaxed_in": "r²SCAN", "before_relaxation": {"source": "a calculated one from the Alexandria database", "space_group": "P4/mmm", "cell": {"a": 4.869, "c": 6.46}, "sites": [["Ba", "1a", 0, 0, 0], ["Mg", "2e", 0, 0.5, 0.5], ["In", "2h", 0.5, 0.5, 0.2286]]}}, "notes_on_the_results": {"notes": ["The crystal lies 51 meV per atom above another structure of this formula, one from the Materials Project in space group I4/mmm. That structure has a formation energy of −0.421 eV per atom and 29.9 Å³ per atom, and is listed with 5 atoms in its primitive cell. On its own mesh of k-points, that structure's gap is zero in r²SCAN.", "No moments survive from a start with parallel spins."]}, "run_times": {"relaxation_and_ground_state": ["The learned potential PET-MAD, first guess at the structure, which DFT may not use (5 atoms): 9 s on 4 vCPUs (AMD EPYC).", "r²SCAN single point, 4 runs (5 atoms): from 8 s (200 k-points, spin-polarised, light settings) to 21 s (576 k-points) on 4 vCPUs, summing to 55 s.", "r²SCAN relaxation, 2 runs (5 atoms): 14 s (576 k-points, 3 steps) and 26 s (256 k-points, 4 steps) on 4 vCPUs.", "r²SCAN single point with band energies (5 atoms, 294 k-points, bands at 157 k-points): 9 s on 4 vCPUs (AMD EPYC).", "Together these used 7.5 vCPU-minutes."]}}